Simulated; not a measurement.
{"series": "Permittivity and gap: a (hkl) superlattice of anatase TiO₂ and ZrO₂, with 1 and 1 planes of cations in turn, stress-free", "what_changes": "the layers' plane", "about": "These values are gathered from the members' own records, and the series may have further members that aren't given here. A pair of members is compared in the methods that have both. The methods disagree on it if two put it in opposite orders, each by more than any stated margin, and it's otherwise too close to tell if one is within that margin. Signs are counted likewise. A percentage is null where the mean size is within the margin. Agreement between methods doesn't show that they're right.", "quantities": [{"quantity": "1000 over the static permittivity normal to the layers", "methods_and_checks": ["DFT in VASP at 0 K, in small ordered cells, from structures that the learned potential PET-MAD proposed. Each functional has its own relaxations. A ferroelectric cell's permittivity is that of one frozen domain. So a dopant or strain that makes it more polar can lower it here, and yet raise it at room temperature, by bringing the Curie point nearer. No such permittivity has a check against measurements. Of the checks against measurements that bear on such cells, r²SCAN+rVV10 passed 1 and missed 2, as the members' records say. None was of a superlattice."], "members": [{"member": "(001)", "note": "By formal charges, its ions' shifts give a polarisation in µC/cm² of 10.8 in r²SCAN+rVV10, 11.5 in PBEsol and 9.4 in the LDA. Its own record lists a doubt.", "r²SCAN+rVV10": 38.8, "PBEsol": 37.9, "LDA": 41.6}, {"member": "(100)", "note": "Its own record lists a doubt.", "r²SCAN+rVV10": 45.8, "PBEsol": 45.1, "LDA": 40.1}], "agreement": {"margin": 0.5, "all methods": {"on_each_member's_sign": {"agree": 2, "disagree": 0}, "on_each_pair's_order": {"agree": 0, "disagree": 1}}, "PBEsol against r²SCAN+rVV10": {"on_each_member's_sign": {"agree": 2, "disagree": 0}, "on_each_pair's_order": {"agree": 1, "disagree": 0}, "mean_difference": -0.8, "mean_absolute_difference_as_percent_of_the_mean_size": 1.9, "mean_absolute_difference_in_changes_between_members_as_percent_of_their_mean_size": 2.9}, "LDA against r²SCAN+rVV10": {"on_each_member's_sign": {"agree": 2, "disagree": 0}, "on_each_pair's_order": {"agree": 0, "disagree": 1}, "mean_difference": -1.45, "mean_absolute_difference_as_percent_of_the_mean_size": 10.0, "mean_absolute_difference_in_changes_between_members_as_percent_of_their_mean_size": 121.4}}}, {"quantity": "1000 over the mean static permittivity", "methods_and_checks": ["DFT in VASP at 0 K, in small ordered cells, from structures that the learned potential PET-MAD proposed. Each functional has its own relaxations. A ferroelectric cell's permittivity is that of one frozen domain. So a dopant or strain that makes it more polar can lower it here, and yet raise it at room temperature, by bringing the Curie point nearer. No such permittivity has a check against measurements. Of the checks against measurements that bear on such cells, r²SCAN+rVV10 passed 1 and missed 2, as the members' records say. None was of a superlattice."], "members": [{"member": "(001)", "note": "By formal charges, its ions' shifts give a polarisation in µC/cm² of 10.8 in r²SCAN+rVV10, 11.5 in PBEsol and 9.4 in the LDA. Its own record lists a doubt.", "r²SCAN+rVV10": 27.0, "PBEsol": 27.9, "LDA": 23.4}, {"member": "(100)", "note": "Its own record lists a doubt.", "r²SCAN+rVV10": 37.8, "PBEsol": 35.0, "LDA": 36.3}], "agreement": {"margin": 0.5, "all methods": {"on_each_member's_sign": {"agree": 2, "disagree": 0}, "on_each_pair's_order": {"agree": 1, "disagree": 0}}, "PBEsol against r²SCAN+rVV10": {"on_each_member's_sign": {"agree": 2, "disagree": 0}, "on_each_pair's_order": {"agree": 1, "disagree": 0}, "mean_difference": -0.95, "mean_absolute_difference_as_percent_of_the_mean_size": 5.7, "mean_absolute_difference_in_changes_between_members_as_percent_of_their_mean_size": 34.3}, "LDA against r²SCAN+rVV10": {"on_each_member's_sign": {"agree": 2, "disagree": 0}, "on_each_pair's_order": {"agree": 1, "disagree": 0}, "mean_difference": -2.55, "mean_absolute_difference_as_percent_of_the_mean_size": 7.9, "mean_absolute_difference_in_changes_between_members_as_percent_of_their_mean_size": 19.4}}}, {"quantity": "the permittivity between fields of ±1 MV/cm normal to the layers", "methods_and_checks": ["DFT in VASP at 0 K, in small ordered cells, from structures that the learned potential PET-MAD proposed. Each functional has its own relaxations. Of the checks against measurements that bear on such cells, r²SCAN+rVV10 passed none and missed 1, as the members' records say. None was of a superlattice."], "members": [{"member": "(001)", "note": "Its own record lists a doubt.", "r²SCAN+rVV10": 25.8, "PBEsol": 26.3, "LDA": 24.2}, {"member": "(100)", "note": "Its own record lists a doubt.", "r²SCAN+rVV10": 21.9, "PBEsol": 22.3, "LDA": 25.2}], "agreement": {"margin": 0.7, "all methods": {"on_each_member's_sign": {"agree": 2, "disagree": 0}, "on_each_pair's_order": {"agree": 0, "disagree": 1}}, "PBEsol against r²SCAN+rVV10": {"on_each_member's_sign": {"agree": 2, "disagree": 0}, "on_each_pair's_order": {"agree": 1, "disagree": 0}, "mean_difference": 0.45, "mean_absolute_difference_as_percent_of_the_mean_size": 1.9, "mean_absolute_difference_in_changes_between_members_as_percent_of_their_mean_size": 2.6}, "LDA against r²SCAN+rVV10": {"on_each_member's_sign": {"agree": 2, "disagree": 0}, "on_each_pair's_order": {"agree": 0, "disagree": 1}, "mean_difference": 0.85, "mean_absolute_difference_as_percent_of_the_mean_size": 10.3, "mean_absolute_difference_in_changes_between_members_as_percent_of_their_mean_size": 125.6}}}, {"quantity": "the gap, in eV", "methods_and_checks": ["DFT in VASP at 0 K, in small ordered cells, from structures that the learned potential PET-MAD proposed. Each functional has its own relaxations, but for the hybrids and any G₀W₀, which are on the r²SCAN+rVV10 structures. Of the checks against measurements that bear on such cells, HSE06 passed 1 and missed none, as the members' records say. None was of a superlattice."], "members": [{"member": "(001)", "note": "Its own record lists a doubt.", "r²SCAN+rVV10": 2.94, "PBEsol": 2.59, "LDA": 2.48, "HSE06": 4.11, "dielectric-dependent hybrid": 4.3}, {"member": "(100)", "note": "Its own record lists a doubt.", "r²SCAN+rVV10": 3.03, "PBEsol": 2.65, "LDA": 2.55, "HSE06": 4.21, "dielectric-dependent hybrid": 4.39}], "agreement": {"margin": 0.02, "all methods": {"on_each_member's_sign": {"agree": 2, "disagree": 0}, "on_each_pair's_order": {"agree": 1, "disagree": 0}}, "PBEsol against r²SCAN+rVV10": {"on_each_member's_sign": {"agree": 2, "disagree": 0}, "on_each_pair's_order": {"agree": 1, "disagree": 0}, "mean_difference": -0.365, "mean_absolute_difference_as_percent_of_the_mean_size": 12.2, "mean_absolute_difference_in_changes_between_members_as_percent_of_their_mean_size": 33.3}, "LDA against r²SCAN+rVV10": {"on_each_member's_sign": {"agree": 2, "disagree": 0}, "on_each_pair's_order": {"agree": 1, "disagree": 0}, "mean_difference": -0.47, "mean_absolute_difference_as_percent_of_the_mean_size": 15.7, "mean_absolute_difference_in_changes_between_members_as_percent_of_their_mean_size": 22.2}, "HSE06 against r²SCAN+rVV10": {"on_each_member's_sign": {"agree": 2, "disagree": 0}, "on_each_pair's_order": {"agree": 1, "disagree": 0}, "mean_difference": 1.18, "mean_absolute_difference_as_percent_of_the_mean_size": 39.4, "mean_absolute_difference_in_changes_between_members_as_percent_of_their_mean_size": 11.1}, "dielectric-dependent hybrid against r²SCAN+rVV10": {"on_each_member's_sign": {"agree": 2, "disagree": 0}, "on_each_pair's_order": {"agree": 1, "disagree": 0}, "mean_difference": 1.36, "mean_absolute_difference_as_percent_of_the_mean_size": 45.6, "mean_absolute_difference_in_changes_between_members_as_percent_of_their_mean_size": 0.0}}}]}